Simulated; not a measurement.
{"formula": "UO3", "space_group": "P2_1/m", "property": "relaxed structure and ground state", "method": {"name": "r²SCAN+D3", "program": "dft", "in_general": "The crystal is relaxed with density functional theory in a plane-wave PAW code, using r²SCAN+D3, with spin. That is r²SCAN, a meta-GGA functional, with the D3(BJ) correction for dispersion forces. DFT starts from a learned potential's guess (PET-MAD or PET-OMat) where that lies near the starting structure, and from the starting structure too where the guess goes far. A few collinear magnetic orders are tried wherever a moment survives, and the relaxation keeps the starting symmetry unless such an order lowers it. All this is at 0 K, for perfectly ordered crystals, without zero-point energy, spin–orbit coupling or a Hubbard U. D3 adds an attraction between pairs of atoms, whose strength goes by their elements and their numbers of neighbours. It is used with Becke–Johnson damping and without its three-body term. D4 has one, but its pair terms differ too, since they depend on charges and have other fitted numbers. In the binding between layers, chains or molecules, that difference outweighed the triples in about half of 38 crystals that we compared. For some elements the pairs' strength can change abruptly with the number of neighbours, which put steps of up to 75 meV per atom in the energies of their measured crystals as we scaled the cells. Such steps turned up with Cr, Mn, Fe, Co, Ni, Ge, Mo, Tc, Ru, Pd, In, Sn, W, Re, Tl and Pb, though seldom with some of them."}, "notes": ["Uranium has no stable isotope, so this crystal is radioactive."], "structure": {"cell": {"a": 4.086, "b": 14.14, "c": 10.55, "beta": 94.13}, "sites": [["U", "2a", 0, 0, 0], ["U", "2e", 0.0784, 0.25, 0.313], ["U", "2e", 0.1976, 0.25, 0.8042], ["U", "4f", 0.4308, 0.5202, 0.6935], ["O", "2d", 0.5, 0, 0.5], ["O", "2e", 0.0477, 0.25, 0.1449], ["O", "2e", 0.1206, 0.25, 0.4802], ["O", "2e", 0.5267, 0.25, 0.9225], ["O", "2e", 0.8348, 0.25, 0.7015], ["O", "4f", 0.0062, 0.6156, 0.0746], ["O", "4f", 0.0631, 0.0512, 0.2666], ["O", "4f", 0.3643, 0.1149, 0.7116], ["O", "4f", 0.4231, 0.6609, 0.6743], ["O", "4f", 0.4706, 0.5299, 0.8933]], "relaxed_in": "r²SCAN+D3", "starting_structure": "a calculated one from the Materials Project", "before_relaxation": {"space_group": "P2_1", "cell": {"a": 4.075, "b": 14.51, "c": 10.486, "beta": 97.48}, "sites": [["U", "2a", 0.0026, 0, 0.0014], ["U", "2a", 0.1602, 0.2358, 0.343], ["U", "2a", 0.2017, 0.252, 0.8015], ["U", "2a", 0.3447, 0.516, 0.6656], ["U", "2a", 0.3854, 0.9759, 0.6992], ["O", "2a", 0.0043, 0.3843, 0.9243], ["O", "2a", 0.0177, 0.1187, 0.939], ["O", "2a", 0.0927, 0.455, 0.2278], ["O", "2a", 0.0971, 0.2404, 0.1706], ["O", "2a", 0.1527, 0.0534, 0.3279], ["O", "2a", 0.1982, 0.7441, 0.2976], ["O", "2a", 0.2248, 0.2359, 0.516], ["O", "2a", 0.2964, 0.496, 0.472], ["O", "2a", 0.3094, 0.3791, 0.7009], ["O", "2a", 0.3385, 0.6628, 0.6505], ["O", "2a", 0.3519, 0.1046, 0.7177], ["O", "2a", 0.3561, 0.8448, 0.6577], ["O", "2a", 0.4229, 0.5304, 0.8604], ["O", "2a", 0.4525, 0.7546, 0.0733], ["O", "2a", 0.4613, 0.9755, 0.9102]]}}, "values": {"volume_Å3_per_atom": 15.2, "density_g_per_cm3": 7.81, "formation_energy_eV_per_atom": -3.148, "band_gap_eV": 1.72, "least_direct_gap_eV": 1.72, "magnetic_order": "none"}, "notes_on_the_results": {"notes": ["Relaxed UO₃: space group P2_1/m, 40 atoms in the primitive cell, 15.20 Å³ per atom, 7.81 g/cm³", "The crystal began in space group P2_1 with 40 atoms in the primitive cell, and ended within 0.03 Å of this higher symmetry.", "Neighbours: U1 and U2 have 8 O (2 at 1.76 to 1.81, 4 at 2.34 to 2.42 and 2 at 2.85 to 2.90 Å, the nearest two 178 to 180° apart). U3 has 6 O (2 at 1.77, 2 at 2.27 and 2 at 2.47 Å, the nearest two 173° apart) [1 more O at 2.89 Å]. U4 has 6 O at 1.94 to 2.14 Å [UO₆ octahedron, uneven bonds, angles 78 to 114°]. O1 has 2 U at 2.10 Å (180° apart). O2, O3, O4 and O5 have 1 U at 1.76 to 1.77 Å. O6 and O8 have 2 U (1 at 1.81 to 1.94 and 1 at 2.27 to 2.47 Å) (157 to 158° apart). O7 has 4 U (2 at 2.13 to 2.14 and 2 at 2.85 to 2.90 Å, the nearest two 147° apart). O9 has 3 U (1 at 2.00, 1 at 2.39 and 1 at 2.42 Å). O10 has 3 U (1 at 2.11, 1 at 2.34 and 1 at 2.40 Å). The shortest U–U distance is 3.80 Å.", "DFT ends in this structure both from the starting structure and from a learned potential's guess.", "Formation energy: −3.148 eV per atom, from α-U (space group Cmcm) and O₂ molecules.", "Magnetism: no moments survive from a start with parallel spins.", "Band gap (r²SCAN+D3): 1.72 eV, direct, at Γ. The conduction bands are as low at the zone-boundary point k = (0, 0, 0.5), to within 0.01 eV. Spin–orbit coupling, which is left out, may narrow this gap, as it does those of UO₃'s forms by 0.4 to 1.0 eV (Wei et al., 2025). Here k is in the reciprocal axes of the conventional cell."]}, "run_times": {"this_calculation": ["The learned potential PET-OMat, first guess at the structure, which DFT may not use (40 atoms): 12 s on 4 vCPUs (Intel Xeon).", "r²SCAN+D3 single point, 2 runs (40 atoms, 20 k-points, spin-polarised): 99 s to 1.9 min each on 16 vCPUs (AMD EPYC).", "r²SCAN+D3 relaxation, 4 runs (40 atoms): from 2.4 min (72 k-points, 2 steps) to 5.0 min (20 k-points, 11 steps) on 16 vCPUs, summing to 14 min.", "r²SCAN+D3 single point with band energies, 2 runs (40 atoms, 20 k-points): 69 s (bands at 10 k-points) and 88 s (bands at 44 k-points) on 16 vCPUs.", "s-dftd3, D3 dispersion energies at several volumes (40 atoms): 1 s on 4 vCPUs (Intel Xeon).", "Together these used 5.3 vCPU-hours."]}}